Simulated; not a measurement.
{"formula": "CaWF5", "space_group": "C2/c", "property": "electric field gradients and quadrupole couplings", "method": {"name": "r²SCAN+U (U = 3 eV on W)", "program": "dft", "known_error": "In our tests on 74 crystals, none a known magnet or with a U, 83 quadrupole couplings lay typically 10% from the measured ones, but small ones can be far off, and in four salts with nearly degenerate d orbitals Fe's Mössbauer splittings were mostly 1.6 to 3 times too large."}, "notes": ["The gradients are for atoms at rest. Vzz is the tensor's principal value of largest size. A coupling is the size of eQVzz/h, for the isotope's tabulated quadrupole moment Q (Stone, IAEA, INDC(NDS)-0833, 2021). A site's number counts its element's sites in the structure's order.", "Spin–orbit coupling is left out, which can move the gradients at and beside W. In our tests it moved some heavy elements' by next to nothing, and Bi's in Bi₂Se₃ by over half.", "We haven't compared a gradient at W with measurement, so the known error doesn't cover it.", "The gradients are those of the magnetic state, whose order, uneven filling of the orbitals or slight distortion can give a site a gradient or an asymmetry that the structure's symmetry forbids. Where it makes a site's atoms differ, the largest is given. An NQR line leaves out the hyperfine field of that order, which would split it.", "The remaining notes are on the crystal's structure and ground state.", "The gap in r²SCAN+U may be too narrow, but a U on Mo or W can also open a gap in a crystal that is really a metal.", "The magnetic orders were compared without spin–orbit coupling, which is strong on W, and can change which is lowest.", "r²SCAN+U can choose the wrong magnetic order, or give one to a crystal that really has none."], "caution": "Some of these results are doubtful; see the notes after them.", "values": {"sites": {"Ca": {"Vzz_1e21_V_per_m2": -3.13, "asymmetry": 0.23, "Vzz_axis": "towards a neighbouring F", "isotope": "43Ca", "quadrupole_coupling_size_MHz": 3.09, "highest_NQR_line_MHz": 0.658}, "W": {"Vzz_1e21_V_per_m2": 21.6, "asymmetry": 0.94}, "F1": {"Vzz_1e21_V_per_m2": 9.62, "asymmetry": 0.73}, "F2": {"Vzz_1e21_V_per_m2": 7.72, "asymmetry": 0.57}, "F3": {"Vzz_1e21_V_per_m2": 9.16, "asymmetry": 0.03}}}, "structure": {"cell": {"a": 9.248, "b": 6.797, "c": 7.78, "beta": 113.97}, "sites": [["Ca", "4e", 0, 0.4656, 0.25], ["W", "4a", 0, 0, 0], ["F", "4e", 0, 0.1133, 0.25], ["F", "8f", 0.0087, 0.3036, 0.9701], ["F", "8f", 0.2406, 0.0286, 0.627]], "relaxed_in": "r²SCAN+U (U = 3 eV on W)", "starting_structure": "a calculated one from the Alexandria database"}, "ground_state": {"method": "r²SCAN+U", "program": "dft", "energy_above_hull_meV_per_atom": 49, "magnetic_order": "antiferromagnetic"}, "notes_on_the_results": {"notes": ["Where the asymmetry is near 1, Vzz's sign and axis say little.", "The remaining notes are on the crystal's structure and ground state.", "The lowest calculated mixture of competing phases rests on the fitted energy of W, with which that metal's compounds are usually off by 0.1 eV for each of its atoms, and seldom by over 0.3. Alloys and other metal-rich compounds of W are left out in r²SCAN+U, and one of them might lower the mixture.", "In rougher runs, whose k-points may differ, another magnetic order lies only 2.2 meV per W above the one that is given, and has a gap in r²SCAN+U that is about 0.3 eV narrower."]}, "run_times": {"this_property": ["r²SCAN+U single point with electric field gradients (14 atoms, 192 k-points, spin-polarised): 28 s on 16 vCPUs (AMD EPYC)."]}}